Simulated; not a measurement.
{"formula": "BaZnAl2", "space_group": "R-3m", "property": "optical response and colour of a metal", "method": {"name": "r²SCAN", "program": "dft", "known_error": "In our tests on 21 metals, its reflectance near 633 nm missed the measured one by 4 percentage points in the median, but by 19 to 28 in copper, TiN and AuAl₂, and in an earlier test by 38 in VN."}, "notes": ["The spectrum is that of independent particles, without local fields or spin–orbit coupling. The free electrons' damping isn't calculated, but taken as 0.1 eV. The transitions between bands are smeared by 0.1 eV, and their lifetimes, which would smooth peaks and dips, are left out.", "A reflectance is a flat surface's at normal incidence, and the colour is that of its mirror reflection in daylight. They and ε are means over polarisations. The film is free-standing and has that mean ε, and the sunlight is AM1.5G. The sphere is far smaller than the wavelength, and a value for a range is a mean over photon energy. The dip is the lowest clear local minimum from 390 to 750 nm, and its place is only rough.", "The lowest plasmon is taken as the first energy at which ε₁ rises through zero with an ε₂ under 2, or under 5 if that zero is sharp. The strongest peak of energy loss can lie far higher. Over 8 eV ε₁ often grazes zero, so the plasmon can be many eV wide, and another zero could have counted. Its energy hasn't been tested against measurement."], "values": {"unscreened_plasma_energy_of_free_electrons_eV": 4.24, "least_unscreened_plasma_energy_over_polarisations_eV": 3.48, "polarisation_of_plasmon_and_onset": "across c", "lowest_plasmon_eV": 10.37, "interband_onset_eV": null, "reflectance_percent": {"450 nm": 49, "550 nm": 55, "633 nm": 50, "650 nm": 48}, "permittivity_at_633_nm": {"ε1": 2.0, "ε2": 21}, "dip_in_reflectance": {"wavelength_nm": 480, "reflectance_percent": 46}, "interband_ε2": {"0.5 eV": 23, "0.75 eV": 22, "1 eV": 19, "1.25 eV": 18, "1.5 eV": 18, "2 eV": 21, "3 eV": 13, "5 eV": 4.6}, "colour_CIELAB": {"L*": 78, "a*": -2, "b*": 3, "C*": 4}, "sunlight_absorbed_by_an_opaque_piece_percent": 47, "daylight_through_a_10_nm_film_percent": 27, "width_of_hyperbolic_range_eV": 0.0, "absorption_of_a_small_sphere_in_water_um2_per_um3": {"400 to 700 nm": 12, "700 to 1350 nm": 7.8}, "mean_interband_ε2_from_800_to_2500_nm": 19}, "structure": {"cell": {"a": 4.354, "c": 19.134}, "sites": [["Ba", "3a", 0, 0, 0], ["Zn", "3b", 0, 0, 0.5], ["Al", "6c", 0, 0, 0.2034]], "relaxed_in": "r²SCAN", "starting_structure": "a calculated one from the Alexandria database"}, "ground_state": {"method": "r²SCAN", "program": "dft", "energy_above_hull_meV_per_atom": 85, "magnetic_order": "none"}, "notes_on_the_results": {"notes": ["The free electrons' plasma energy is 4.24 eV (4.6 across c and 3.5 along c). The plasmon is given for light polarised across c, where the crystal conducts best. That polarisation's ε₁ first rises through zero at 1.26 eV, but with an ε₂ of 25 that is too damped to count as a plasmon. The lowest zero that is sharp, or has little loss, is the plasmon at 10.37 eV.", "Up to 8 eV, the mean ε₂ of the transitions between bands has a local peak of 16 at 2.8 eV. For light polarised across c, the ε₂ of the transitions between bands is already over 1 at 0.3 eV, the lowest energy that is looked at, so no onset is given. A clear window, in which it stays under 1 just above the plasmon, is looked for only where the plasmon lies under 5 eV.", "At 633 nm, by axis, ε is −1.3 + 29i across c and 8.5 + 4.8i along c. Depending on the polarisation, it reflects 60% across c and 28% along c, a contrast of 32 points.", "Between 0.5 and 5 eV, a small sphere of it in water absorbs with its most prominent peak at 2.52 eV, where its cross-section for each volume is 17 μm² per μm³ and ε is −4.3 + 14i for the polarisation that absorbs most. By 5 eV that cross-section has risen further, to 121. The sphere's plasmon needs ε₁ near −3.5 and a small ε₂.", "From 1.93 eV to 4.06 eV, ε₁ is negative for one polarisation and positive for another. But to count as hyperbolic it has to be larger in size than ε₂ in both, and no such range is 0.05 eV wide. Within that stretch it comes nearest at 3.20 eV, where ε is −9.1 + 11i across c and 11 + 10i along c."]}, "run_times": {"this_property": ["r²SCAN single point with independent-particle optics (4 atoms, 675 k-points, 50 bands, k·p interpolation between the k-points): 24 s on 4 vCPUs (AMD EPYC)."]}}